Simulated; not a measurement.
{"property": "binding energies and charge levels of a defect pair", "host": "zinc-blende GaAs", "formula": "GaAs", "space_group": "F-43m", "defect": "Se on a site of As next to Si on a site of Ga", "symbol": "Se_As–Si_Ga", "method": "The defects' values and the gaps are calculated by DFT, and not measured. The main ones are the hybrid HSE06's, with r²SCAN's beside them where those were obtained. The program is the DFT code, a plane-wave PAW code, at 420 eV, with one mean-value k-point in each supercell. In every functional the cell is held at r²SCAN's lattice, and the host's sites and the distances between them are r²SCAN's. At each charge r²SCAN relaxed many starts in the small cell (sites, bonds made or broken, spins and random moves), and the best of those in the main cell. HSE06 then relaxed the best few at the charges that might be stable, with further starts where a carrier might settle on one atom. In the main cell the lowest states' energies add r²SCAN's change from that k-point to a 2×2×2 mesh. Charged cells have Kumagai and Oba's correction (Phys. Rev. B 89, 195205), by our own code, with the static permittivity. Band edges are the perfect crystal's in the same functional, a hybrid's from a coarse mesh plus r²SCAN's change to a fine one, and they aren't shifted to the measured gap. As a check of the size, r²SCAN's lowest structures were relaxed again in the large cell. There is no spin–orbit coupling, dispersion term or vibrational energy. Each run's spin is collinear and fixed. Open shells with no net spin were tried only on dangling bonds in a covalent crystal, or where some moments had turned over by themselves. Holes on separate anions were mostly tried only with parallel spins, so their net spin is undecided.", "known_error": "Against 60 measured levels of pairs, most of them in Si and none a deep one in an oxide, this method's HSE06 missed by 0.09 eV on average and by at most 0.42, so close levels or spins may be in the wrong order, and 14 of the 60 came out metastable or at or beyond a band's edge. Against 18 measured binding energies HSE06 missed by 0.21 eV on average and by at most 0.74, nearly always binding too strongly. Other functionals' values weren't checked against measurements. Levels in wide-gap oxides and nitrides are probably less sure, since they move with the share of exact exchange. The large cell moved about 95% of r²SCAN's levels and bindings by 0.09 eV or less, though it tends to move a layered host's further. Searching 61 defects again, with three times the random moves, found a lower state in HSE06 for 5 of them, by 0.2 to 0.5 eV, and at 7 of 183 stable charges.", "definitions": "The two parts are nearest neighbours of their kinds of site, and an interstitial lies beside its partner or on an atom beside it. A binding energy is the separate parts' energy less the pair's, so it's positive where they attract. At a fixed charge the parts share it in the cheapest way that their counted states allow, which may leave a hole (h⁺) or an electron (e⁻) to the crystal. At a given Fermi level each has its own stable charge, and electrons come and go at that level. A neutral defect is the lowest of its neutral state and its charged ones with their carriers given to the crystal, at the band's edge or self-trapped. Each charge has the lowest sites, shape and spin that were found for it, so a level may join states on unlike sites. Levels are thermodynamic. Stable charges, structures and unlabelled values are HSE06's. A level at or just beyond an edge is of a localised state, and may lie inside the real gap, above all where HSE06's is too narrow. Another functional's values are for the same charges, from its own valence band, and may lie outside its own gap. They're left out where no such state was obtained in it, or its lowest isn't counted. A state isn't counted if a carrier has over 30% of its weight spread on the far half of the atoms, so shallow, hydrogen-like levels are missing, and such a donor or acceptor shows as charged across the gap. Nor is one in which the host breaks down at an extreme charge, by joining its anions with more holes than the parts bring or by further atoms leaving their sites, though most that have a milder charge's shape do count, as do most pairs with v_O at +2. Such states weren't searched in full. A state's energy is its cell's less the perfect cell's, with its electrons exchanged at the valence band's top and no reservoir for its atoms. Its nearest atoms are in Å from its middle. An atom's moment is the spin in its share of the cell, which can be a neighbour's dangling bond's. A small v is a vacancy.", "notes_with_values_in_HSE06_unless_they_name_another_method": [], "band_gap_eV": {"HSE06": 1.35, "r2SCAN": 0.96}, "binding_energies": {"at_fixed_charge": [{"reaction": "Se_As(+1) + Si_Ga(+1) → Se_As–Si_Ga(+2)", "binding_eV": {"HSE06": -0.58, "r2SCAN": -0.56, "r2SCAN_in_the_large_cell": -0.56}}, {"reaction": "Se_As(+1) + Si_Ga(+1) + 2 e⁻ → Se_As–Si_Ga(0)", "binding_eV": {"HSE06": -0.05}}], "by_fermi_level_in_HSE06": [{"fermi_level": "the valence band's top", "reaction": "Se_As(+1) + Si_Ga(+1) → Se_As–Si_Ga(+2)", "binding_eV": {"HSE06": -0.58}}, {"fermi_level": "mid-gap", "reaction": "Se_As(+1) + Si_Ga(+1) → Se_As–Si_Ga(+2)", "binding_eV": {"HSE06": -0.58}}, {"fermi_level": "the conduction band's bottom", "reaction": "Se_As(+1) + Si_Ga(+1) + 2 e⁻ → Se_As–Si_Ga(0)", "binding_eV": {"HSE06": -0.05}}], "between_neutral_defects_in_HSE06": {"binding_eV": {"HSE06": -0.05}, "with_their_carriers_in_the_crystal": ["Se_As(+1)", "Si_Ga(+1)"]}, "further_apart_in_r2SCAN": {"charge": 2, "about": "Some pairings beyond nearest neighbours, on the nearest pair's kinds of site, each relaxed once at its spin, with no search. A negative energy means that it's bound more strongly.", "pairings": [{"sites_apart_Å": 4.7, "energy_above_the_nearest_pair_eV": {"r2SCAN": -0.34}}]}}, "stable_charges_in_HSE06": [2, 0], "charge_transition_levels": [{"transition": "(+2/0)", "above_valence_band_eV": {"HSE06": 1.08, "r2SCAN": 0.87, "r2SCAN_in_the_large_cell": 0.88}, "below_conduction_band_in_HSE06_eV": 0.27}], "levels_of_metastable_charges_between": [{"transition": "(+2/+1)", "above_valence_band_eV": {"HSE06": 1.14, "r2SCAN": 0.87}, "below_conduction_band_in_HSE06_eV": 0.21}, {"transition": "(+1/0)", "above_valence_band_eV": {"HSE06": 1.02, "r2SCAN": 0.87}, "below_conduction_band_in_HSE06_eV": 0.33}], "parts_alone": {"Se_As": {"stable_charges_in_HSE06": [1], "charge_transition_levels": []}, "Si_Ga": {"stable_charges_in_HSE06": [1], "charge_transition_levels": []}}, "states": [{"method": "HSE06, with r²SCAN's change to the finer mesh in its energy", "charge": 2, "stable_for_fermi_levels_eV": [0.0, 1.08], "net_spin_μB": 0, "structure": "One Se lies on a 4-fold site of As, with 1 Si at 2.41 Å and 3 Ga at 2.64 Å. One Si lies on a 4-fold site of Ga, with 3 As at 2.38 Å and 1 Se at 2.41 Å. Those two atoms are 2.41 Å apart.", "energy_eV": {"HSE06": 2533.906}, "of_which_Kumagai_Oba_correction_eV": 0.336, "nearest_atoms": ["Se -0.70 0.70 -0.70", "Si 0.70 -0.70 0.70", "As 2.04 0.73 2.04", "As 2.04 -2.04 -0.73", "As -0.73 -2.04 2.04", "Ga 0.76 2.25 -2.25", "Ga -2.26 2.26 0.76", "Ga -2.26 -0.76 -2.26"]}, {"method": "HSE06, with r²SCAN's change to the finer mesh in its energy", "charge": 1, "stable_for_fermi_levels_eV": null, "net_spin_μB": 1, "structure": "One Si lies on a 4-fold site of Ga, with 3 As at 2.38 Å and 1 Se at 2.78 Å. One Se lies on a 4-fold site of As, with 3 Ga at 2.50 to 2.51 Å and 1 Si at 2.78 Å. Those two atoms are 2.78 Å apart. Its largest moments, in μB, are 0.39 on Si and 0.16 on Se.", "energy_eV": {"HSE06": 2535.047}, "of_which_Kumagai_Oba_correction_eV": 0.081}, {"method": "HSE06, with r²SCAN's change to the finer mesh in its energy", "charge": 0, "stable_for_fermi_levels_eV": [1.08, 1.35], "net_spin_μB": 0, "structure": "One Si lies between the sites, with 3 As at 2.40 Å and 3 Ga at 2.99 to 3.00 Å. One Se lies on a 4-fold site of As, with 3 Ga at 2.48 Å. A 4-fold site of Ga is empty, 1.40 Å from the Si and 2.39 Å from the Se. Those two atoms are 3.80 Å apart.", "energy_eV": {"HSE06": 2536.068}, "of_which_Kumagai_Oba_correction_eV": 0, "nearest_atoms": ["Si 1.00 -1.00 1.00", "Se -1.19 1.19 -1.19", "As 1.61 -1.61 -1.24", "As -1.24 -1.61 1.61", "As 1.61 1.24 1.61", "Ga -2.66 2.66 0.16", "Ga 0.16 2.66 -2.66", "Ga -2.66 -0.16 -2.66", "Ga 3.04 -3.04 0.18", "Ga 3.04 -0.18 3.04", "Ga 0.18 -3.04 3.04"], "next_state_found": {"method": "HSE06, with r²SCAN's change to the finer mesh in its energy", "higher_by_eV": {"HSE06": 0.24}, "net_spin_μB": 0, "structure": "One Si lies on a 4-fold site of Ga, with 3 As at 2.44 Å. One Se lies 0.92 Å from a 4-fold site of As, with 3 Ga at 2.44 Å. Those two atoms are 3.21 Å apart."}}], "search": {"charges_tried": [-2, -1, 0, 1, 2, 3, 4], "r2SCAN_relaxations_in_the_small_cell": 315, "r2SCAN_relaxations_in_the_main_cell": 32, "HSE06_relaxations": 8}, "host_crystal": {"lattice": "relaxed in r²SCAN", "primitive_cell_Å": ["2.8335 -2.8335 0.0000", "-2.8335 0.0000 -2.8333", "2.8335 2.8335 0.0000"], "atoms_Å": ["Ga 0.0000 0.0000 0.0000", "As 1.4167 -1.4167 -1.4167"], "static_permittivity_in_r2SCAN_xx_yy_zz": [13.6, 13.6, 13.6], "supercells": {"small": {"atoms": 64, "nearest_image_Å": 11.3}, "main": {"atoms": 216, "nearest_image_Å": 17.0, "matrix": [[3, 6, 3], [3, 0, 3], [3, 0, -3]], "k_point": [0.23, -0.23, -0.25]}, "large": {"atoms": 440, "nearest_image_Å": 23.7}}}, "run_times": ["search of many r²SCAN relaxations, four at a time, in the small cell, 11 runs (64 atoms): 699 to 2,357 s each on 16 vCPUs (AMD EPYC).", "r²SCAN relaxation, in the main cell: 72 s on 32 vCPUs (AMD EPYC).", "r²SCAN relaxation, in the main cell, 33 runs: 7 to 22 s each on one H100.", "HSE06 band edges, in the primitive cell (2 atoms): 15 s on 32 vCPUs (AMD EPYC).", "r²SCAN band edges, in the primitive cell, 2 runs (2 atoms): 6 to 25 s each on 32 vCPUs (AMD EPYC).", "HSE06 relaxation, in the main cell, 9 runs: 16 to 71 s each on one H100.", "r²SCAN single point, in the main cell on 2×2×2 k-points: 273 s on 32 vCPUs (AMD EPYC).", "r²SCAN single point, in the main cell on 2×2×2 k-points, 16 runs: 11 to 22 s each on one H100.", "r²SCAN single point, in the main cell, 5 runs: 5 to 8 s each on one H100.", "r²SCAN relaxation, in the large cell, 3 runs: 14 to 20 s each on one H100."]}